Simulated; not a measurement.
{"formula": "PdAgSb6", "space_group": "C2/m", "property": "relaxed structure and formation energy", "method": {"name": "r²SCAN+rVV10", "program": "dft"}, "notes": ["A learned potential took the relaxation's first steps, and DFT finished it. No distortion of lower symmetry was looked for, except any that an order of spins or orbitals brings, so the crystal may be unstable against one.", "The values with spin–orbit coupling rest on a further run, with no atom moved. All the others leave it out.", "The hull is built from a list of measured and predicted phases of these elements, in the same method. Most of those were relaxed by a learned potential and then loosely by DFT, which in a few left the potential's cell as it was.", "In our tests the cohesive energies of 22 transition metals missed by 0.4 eV per atom on average, and a compound carries its elements' errors in proportion.", "The states at the Fermi level are averaged over about 0.1 eV.", "A label such as Sb1 counts that element's sites, in the structure's order.", "The formation energy is relative to fcc Pd (ferromagnetic in r²SCAN+rVV10, unlike the real metal; the moments lower that metal by about 10 meV per Pd atom), fcc Ag and rhombohedral Sb.", "Our list of phases has no other structure of this formula, so none was compared."], "structure": {"cell": {"a": 13.561, "b": 9.574, "c": 9.645, "beta": 134.77}, "sites": [["Pd", "4e", 0.25, 0.25, 0], ["Ag", "4f", 0.25, 0.25, 0.5], ["Sb", "4i", 0.1429, 0, 0.2915], ["Sb", "4i", 0.1572, 0, 0.0049], ["Sb", "8j", 0.0072, 0.3482, 0.8574], ["Sb", "8j", 0.1506, 0.1506, 0.6588]], "relaxed_in": "r²SCAN+rVV10", "before_relaxation": {"source": "a calculated one from the Alexandria database", "space_group": "C2/m", "cell": {"a": 13.7, "b": 9.67, "c": 9.76, "beta": 134.56}, "sites": [["Pd", "4e", 0.25, 0.25, 0], ["Ag", "4f", 0.25, 0.25, 0.5], ["Sb", "4i", 0.1418, 0, 0.2911], ["Sb", "4i", 0.1572, 0, 0.0041], ["Sb", "8j", 0.0073, 0.3472, 0.8578], ["Sb", "8j", 0.1513, 0.1507, 0.6597]]}}, "values": {"formation_energy_eV_per_atom": -0.047, "energy_above_hull_meV_per_atom": 85, "cohesive_energy_eV_per_atom": 3.1, "band_gap_eV": 0.0, "states_at_fermi_level_per_eV_per_atom": 0.44, "unenhanced_sommerfeld_coefficient_mJ_per_K2_per_mol_of_atoms": 1.04, "density_g_per_cm3": 7.06, "volume_Å3_per_atom": 27.78, "magnetic_order": "none", "formation_energy_with_spin_orbit_eV_per_atom": -0.045, "band_gap_with_spin_orbit_eV": 0.0, "states_at_fermi_level_with_spin_orbit_per_eV_per_atom": 0.45, "dimensions_of_bonding": 3, "is_polar": false, "nearest_neighbours_Å": {"Pd–Sb": 2.69, "Ag–Sb": 2.79}, "neighbours": {"Pd": "6 Sb (2 at 2.69, 2 at 2.70 and 2 at 2.72 Å) [octahedron, angles 83 to 97°]", "Ag": "6 Sb (2 at 2.79, 2 at 2.82 and 2 at 2.83 Å) [octahedron, angles 81 to 99°]", "Sb1": "2 Ag at 2.79 Å and 2 Sb at 2.89 and 2.90 Å", "Sb2": "2 Pd at 2.72 Å and 2 Sb at 2.89 and 2.90 Å", "Sb3": "1 Pd at 2.69 Å, 1 Ag at 2.83 Å and 2 Sb at 2.89 and 2.91 Å", "Sb4": "1 Pd at 2.70 Å, 1 Ag at 2.82 Å and 2 Sb at 2.88 and 2.91 Å"}, "lowest_mixture_of_other_formulas": [{"formula": "Sb", "share_of_atoms": 0.5}, {"formula": "PdSb2", "space_group": "Pa-3", "share_of_atoms": 0.375, "formation_energy_eV_per_atom": -0.353, "structure_is_from": "the Materials Project"}, {"formula": "Ag", "share_of_atoms": 0.125}], "energy_above_that_mixture_meV_per_atom": 85}, "notes_on_the_results": {"notes": ["No moments survive from a start with parallel spins."], "on_the_method": {"known_error": "On compounds with a large volume per atom in our tests, it missed measured formation enthalpies by 0.06 eV per atom and volumes by 1.7% on average. Its competing phases and elements may have used any of our builds. Put on one zero, their energies agreed within 0.13 meV per atom in nine of ten, but about one magnetic run in fifty ended in another state."}}, "run_times": {"relaxation_and_ground_state": ["The learned potential PET-MAD, first guess at the structure, which DFT may not use (16 atoms): 13 s on 4 vCPUs (Intel Xeon).", "r²SCAN+rVV10 single point, 4 runs (16 atoms): from 5 s (3×3×3 k-mesh, spin-polarised) to 29 s (192 k-points) on 16 vCPUs, summing to 60 s.", "r²SCAN+rVV10 relaxation (16 atoms, 105 k-points, 6 steps): 24 s on 16 vCPUs (Intel Xeon).", "r²SCAN+rVV10 single point with band energies (16 atoms, 105 k-points, bands at 171 k-points): 37 s on 16 vCPUs (Intel Xeon).", "r²SCAN+rVV10 single point with density of states (16 atoms, 45 k-points, 360-point k-mesh for the density of states): 26 s on 16 vCPUs (Intel Xeon).", "r²SCAN+rVV10+SOC single point with density of states (16 atoms, 45 k-points, 360-point k-mesh for the density of states): 38 s on 16 vCPUs (AMD EPYC).", "Together these used 50 vCPU-minutes."]}}